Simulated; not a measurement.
{"formula": "Ba5Pt", "space_group": "Cm", "property": "electric field gradients and quadrupole couplings", "method": {"name": "r²SCAN", "program": "dft", "known_error": "These runs use the DFT code's usual PAW data, as the ground state did."}, "notes": ["The gradients are for atoms at rest. Vzz is the tensor's principal value of largest size. A coupling is the size of eQVzz/h, for the isotope's tabulated quadrupole moment Q (Stone, IAEA, INDC(NDS)-0833, 2021). A site's number counts its element's sites in the structure's order.", "Spin–orbit coupling is left out, which can move the gradients at and beside Pt. In our tests it moved some heavy elements' by next to nothing, and Bi's in Bi₂Se₃ by over half.", "We haven't compared a gradient at Pt with measurement, so the known error doesn't cover it.", "The gradients are those of the magnetic state, whose order, uneven filling of the orbitals or slight distortion can give a site a gradient or an asymmetry that the structure's symmetry forbids. Where it makes a site's atoms differ, the largest is given. An NQR line leaves out the hyperfine field of that order, which would split it."], "caution": "The crystal's structure or ground state is in some doubt; see the notes after the results.", "values": {"sites": {"Ba1": {"Vzz_1e21_V_per_m2": -3.22, "asymmetry": 0.36, "isotope": "137Ba", "quadrupole_coupling_size_MHz": 18.4, "highest_NQR_line_MHz": 9.38}, "Ba2": {"Vzz_1e21_V_per_m2": 8.14, "asymmetry": 0.27, "isotope": "137Ba", "quadrupole_coupling_size_MHz": 46.4, "highest_NQR_line_MHz": 23.5}, "Ba3": {"Vzz_1e21_V_per_m2": 2.68, "asymmetry": 0.2, "isotope": "137Ba", "quadrupole_coupling_size_MHz": 15.3, "highest_NQR_line_MHz": 7.7}, "Ba4": {"Vzz_1e21_V_per_m2": 6.12, "asymmetry": 0.29, "isotope": "137Ba", "quadrupole_coupling_size_MHz": 34.9, "highest_NQR_line_MHz": 17.7}, "Ba5": {"Vzz_1e21_V_per_m2": 6.2, "asymmetry": 0.64, "isotope": "137Ba", "quadrupole_coupling_size_MHz": 35.4, "highest_NQR_line_MHz": 18.8}, "Pt": {"Vzz_1e21_V_per_m2": -13.8, "asymmetry": 0.18, "Vzz_axis": "towards a neighbouring Ba"}}}, "structure": {"cell": {"a": 15.302, "b": 4.308, "c": 10.036, "beta": 100.99}, "sites": [["Ba", "2a", 0, 0, 0], ["Ba", "2a", 0.1029, 0, 0.4218], ["Ba", "2a", 0.2989, 0, 0.2251], ["Ba", "2a", 0.3939, 0, 0.6118], ["Ba", "2a", 0.7049, 0, 0.7922], ["Pt", "2a", 0.7541, 0, 0.4826]], "relaxed_in": "r²SCAN", "starting_structure": "a calculated one from the Alexandria database"}, "ground_state": {"method": "r²SCAN", "program": "dft", "energy_above_hull_meV_per_atom": null, "magnetic_order": "antiferromagnetic"}, "notes_on_the_results": {"notes": ["The gradient at Pt is what is left of large parts that cancel.", "At Ba1, Ba2, Ba3, Ba4 and Ba5, a coarser mesh of k-points may change the gradient by up to a quarter, or by 0.04 × 10²¹ V/m² where it is small.", "The remaining notes are on the crystal's structure and ground state.", "Only some starts reach its moments, and DFT often gives such a metal moments that the real one lacks, so this one's may not be real.", "We don't give the energy above the hull, which is in doubt."]}, "run_times": {"this_property": ["r²SCAN single point with electric field gradients (12 atoms, 405 k-points, spin-polarised): 11 min on 16 vCPUs (Intel Xeon).", "r²SCAN single point with electric field gradients on a coarser k-mesh as a check (12 atoms, 150 k-points, spin-polarised): 6.3 min on 16 vCPUs (Intel Xeon).", "Together these used 4.6 vCPU-hours."]}}